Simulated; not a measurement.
{"formula": "Ag4Zn5Al2", "space_group": "P2/m", "property": "orbital make-up of the electronic states", "method": {"name": "r²SCAN, with Löwdin's projections of the states", "program": "our DFT code", "known_error": "In our tests on 61 crystals, our DFT code and VASP agreed within 0.05 eV on a centre and 1 point on a share nine times in ten, but another choice of orbitals often changes a share by 10 to 60% of itself, and typically moves a centre by 0.1 eV, or by 0.3 for an early metal's d and 0.7 for a metal's p."}, "notes": ["Our DFT code projects the states on free atoms' orbitals, made orthogonal by Löwdin's method, and our own script averages over energy, so counts and shares are approximate.", "A shell's centre is the mean energy of the middle 80% of its filled states, over all its element's atoms, and its marks are the means around their 10% and 90% points. Its count includes its share of the bonds, so a formally empty shell has one too.", "In our tests against measurement (in arXiv:1505.05245 and arXiv:2007.11150), r²SCAN put the d states of Zn and Cd 1.6 to 3.2 eV too high.", "Energies are from the Fermi level, and states are counted down to −12 eV, or −17 for Zn 3d and Al 3p. A shell may have gaps between its marks, so its centre is a mean and needn't be a level. Weight in a distant band can pull a mark far out, and the centre too.", "Densities of states are of both spins, and are converged to about 5%, except beside narrow peaks and in dips. Those at the Fermi level are averaged over about 0.1 eV, so beside a steep edge they take in its tail."], "caution": "Some of these results are doubtful; see the notes after them.", "values": {"filled_shells": {"Ag 4d": {"electrons_per_atom": 9.8, "centre_eV": -5.67, "lower_mark_eV": -7.0, "upper_mark_eV": -4.5}, "Zn 3d": {"electrons_per_atom": 10.0, "centre_eV": -7.9, "lower_mark_eV": -8.4, "upper_mark_eV": -7.2}, "Al 3p": {"electrons_per_atom": 2.8, "centre_eV": -4.18, "lower_mark_eV": -8.2, "upper_mark_eV": -0.9}}, "states_at_the_fermi_level_per_eV_per_atom": 0.22, "mean_states_per_eV_per_atom_in_ranges_from_the_fermi_level": {"−1.5 to 0 eV": 0.26, "−0.3 to 0 eV": 0.22, "0 to 0.3 eV": 0.26, "0 to 1.5 eV": 0.28}, "shares_at_the_fermi_level_percent": {"Al 3p": 23, "Ag 4d": 7, "Zn 3d": 1, "the rest": 69}, "states_at_the_fermi_level_per_eV_per_atom_of_its_element": {"Ag 4d": 0.042, "Zn 3d": 0.005, "Al 3p": 0.28}}, "structure": {"cell": {"a": 6.749, "b": 2.872, "c": 9.033, "beta": 93.99}, "sites": [["Ag", "2m", 0.214, 0, 0.5513], ["Ag", "2m", 0.3373, 0, 0.1074], ["Zn", "1b", 0, 0.5, 0], ["Zn", "2n", 0.0531, 0.5, 0.2889], ["Zn", "2n", 0.2962, 0.5, 0.8415], ["Al", "2n", 0.4387, 0.5, 0.3567]], "relaxed_in": "r²SCAN", "starting_structure": "a calculated one from the Alexandria database"}, "ground_state": {"method": "r²SCAN", "program": "our DFT code", "energy_above_hull_meV_per_atom": 70, "magnetic_order": "none"}, "notes_on_the_results": {"notes": ["Within 1.5 eV of the Fermi level the density of states, per eV and atom and averaged over about 0.1 eV, is highest (0.35) at +1.35 eV. Within 1.5 eV of the Fermi level it is lowest (0.21) at −0.10 eV.", "The rest of the states lies in shells that aren't named, such as most elements' outer s, or in no orbital, as between the atoms. At the Fermi level it is so large that the named shells are a poor description. Most metals' empty p shells aren't projected on, so their neighbours' counts and shares take in part of that weight."]}, "run_times": {"this_property": ["Our DFT code, r²SCAN single point with density of states (11 atoms, 288 k-points, 1,840-point k-mesh for the density of states): 40 s on 16 vCPUs (AMD EPYC)."]}}